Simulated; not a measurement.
{"formula": "TaNb2Ir", "space_group": "Ama2", "property": "Bader charges", "method": {"name": "r²SCAN, with Bader's analysis of the density", "program": "our DFT code", "known_error": "In our tests on over 100 crystals, our DFT code's and VASP's mean charges of an element differed by 0.01 e in the median, and by about 0.3 e at most, in perchlorates, where our DFT code's match a calculation with all the electrons."}, "notes": ["A Bader charge is not an oxidation state: in a salt it's usually smaller, and in an alloy it also counts how the atoms share the space.", "Our own script averages the atoms' charges, and gives any maximum of the density on a bond between two like atoms of a non-metal or metalloid to those atoms.", "Electrons between the atoms, as in an electride, count as an atom's unless the density has a maximum there.", "The values leave out spin–orbit coupling."], "structure": {"cell": {"a": 5.129, "b": 7.292, "c": 7.291}, "sites": [["Ta", "4b", 0.25, 0.1246, 0], ["Nb", "4a", 0, 0, 0.3747], ["Nb", "4b", 0.25, 0.375, 0.2503], ["Ir", "4b", 0.25, 0.252, 0.625]], "relaxed_in": "r²SCAN", "starting_structure": "a calculated one from the Open Quantum Materials Database"}, "values": {"mean_charges_e": {"Ta": 0.74, "Nb": 0.78, "Ir": -2.29}, "mean_basin_volumes_Å3": {"Ta": 15.3, "Nb": 14.6, "Ir": 23.6}}, "ground_state": {"method": "r²SCAN", "program": "our DFT code", "energy_above_hull_meV_per_atom": 0, "magnetic_order": "none"}, "run_times": {"this_property": ["Our DFT code, r²SCAN single point with Bader charges (8 atoms, 640 k-points): 97 s on 4 vCPUs (Intel Xeon)."]}}